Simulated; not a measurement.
{"formula": "Cs2Cu2MgBr6", "space_group": "C2/m", "property": "electric field gradients and quadrupole couplings", "method": {"name": "r²SCAN+rVV10", "program": "dft", "known_error": "In our tests on 74 crystals, 83 quadrupole couplings of various elements lay typically 10% from the measured ones, and within 25% four times in five, though small ones can be far off."}, "notes": ["The gradients are for atoms at rest. Vzz is the tensor's principal value of largest size. A coupling is the size of eQVzz/h, for the isotope's tabulated quadrupole moment Q (Stone, IAEA, INDC(NDS)-0833, 2021). A site's number counts its element's sites in the structure's order.", "The remaining notes are on the crystal's structure and ground state.", "r²SCAN binds monovalent Cu in halides too weakly against divalent Cu and the metal, by 0.3 to 0.5 eV for each Cu atom in our tests against measurement. So it makes the real CuCl, CuBr and CuI unstable, and halides with less Cu too stable.", "r²SCAN+rVV10 puts Cu's and Ag's filled d levels too high, so such a compound's gap is typically 1 to 2 eV too narrow, and can close."], "caution": "The crystal's structure or ground state is in some doubt; see the notes after the results.", "structure": {"cell": {"a": 13.339, "b": 7.693, "c": 7.796, "beta": 124.33}, "sites": [["Cs", "4i", 0.2449, 0, 0.7353], ["Cu", "4i", 0.432, 0, 0.2942], ["Mg", "2a", 0, 0, 0], ["Br", "4i", 0.2422, 0, 0.2505], ["Br", "8j", 0.0081, 0.2367, 0.2574]], "relaxed_in": "r²SCAN+rVV10", "starting_structure": "a calculated one from the Alexandria database"}, "values": {"sites": {"Cs": {"Vzz_1e21_V_per_m2": 1.75, "asymmetry": 0.01, "isotope": "133Cs", "quadrupole_coupling_size_MHz": 0.145, "highest_NQR_line_MHz": 0.031}, "Cu": {"Vzz_1e21_V_per_m2": 10.9, "asymmetry": 0.0, "Vzz_axis": "at 84° to its shortest bond (to Br)", "isotope": "63Cu", "quadrupole_coupling_size_MHz": 57.8, "highest_NQR_line_MHz": 28.9}, "Mg": {"Vzz_1e21_V_per_m2": 0.054, "asymmetry": 0.55, "isotope": "25Mg", "quadrupole_coupling_size_MHz": 0.257, "highest_NQR_line_MHz": 0.073}, "Br1": {"Vzz_1e21_V_per_m2": 22.1, "asymmetry": 0.26, "isotope": "79Br", "quadrupole_coupling_size_MHz": 165, "highest_NQR_line_MHz": 83.4}, "Br2": {"Vzz_1e21_V_per_m2": 22.0, "asymmetry": 0.28, "isotope": "79Br", "quadrupole_coupling_size_MHz": 164, "highest_NQR_line_MHz": 83.1}}}, "ground_state": {"method": "r²SCAN+rVV10", "program": "dft", "energy_above_hull_meV_per_atom": 48, "magnetic_order": "none"}, "notes_on_the_results": {"notes": ["By Löwdin's projections, Cu's d orbitals hold 9.87 electrons, and dxy + dx²−y² − (dxz + dyz)/2 − dz² is +0.03, with z along the axis of Vzz. These counts move charge from anions to cations, so they compare only between sites with like neighbours, and to about 0.03 electron. A positive imbalance makes Vzz more positive, but uneven p orbitals, which aren't counted, often outweigh it.", "The remaining notes are on the crystal's structure and ground state.", "The crystal's relaxation moved far from the starting structure.", "The crystal's structure is within 0.1 Å of space group R-3m."]}, "run_times": {"this_property": ["r²SCAN+rVV10 single point with electric field gradients (11 atoms, 5×5×5 k-mesh): 11 s on 16 vCPUs (Intel Xeon).", "r²SCAN+rVV10 single point (11 atoms, 5×5×5 k-mesh): 14 s on 16 vCPUs (Intel Xeon).", "Together these used 6.7 vCPU-minutes."]}}